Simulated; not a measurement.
{"formula": "RbTl4I5", "space_group": "Immm", "property": "effective masses", "method": {"name": "r²SCAN+rVV10 without spin–orbit coupling or phonons, as the bare bands' conductivity masses, averaged over each edge's carriers at 300 K", "program": "The DFT code and BoltzTraP2 26.3.1", "known_error": "Without spin–orbit coupling, masses in compounds of Tl, Pb, Bi, Po or At can be far off, and in our tests on two lead chalcogenides were about four times the measured ones or more."}, "notes": ["A carrier's mass is the harmonic mean over directions.", "The distance to the next band is the least at one k-point, among the states within 0.1 eV of the edge.", "Spin–orbit coupling on its heavy atoms can change the masses markedly.", "Coordinates of k are in the reciprocal axes of the conventional cell.", "The remaining notes are on the crystal's structure and ground state.", "Without spin–orbit coupling, the gap in r²SCAN+rVV10 of a halide of Tl or Pb is typically about 10% too narrow.", "With spin–orbit coupling a gap in r²SCAN+rVV10 is usually too narrow, so it needn't be nearer the real one than the gap without."], "structure": {"cell": {"a": 4.963, "b": 7.017, "c": 24.852}, "sites": [["Rb", "2a", 0, 0, 0], ["Tl", "4i", 0, 0, 0.2032], ["Tl", "4i", 0, 0, 0.3996], ["I", "2d", 0.5, 0, 0.5], ["I", "4j", 0.5, 0, 0.1053], ["I", "4j", 0.5, 0, 0.3019]], "relaxed_in": "r²SCAN+rVV10", "starting_structure": "a calculated one from the Alexandria database"}, "values": {"electron_mass_mₑ": 0.56, "electron_masses_by_direction_mₑ": {"along a": 0.35, "along b": 0.43, "along c": 4.9}, "electron_density_of_states_mass_mₑ": 1.1, "effective_density_of_conduction_states_at_300_K_per_cm3": 3e+19, "conduction_bottom_at": "zone-boundary point k = (0, 0.5, 0.5)", "distance_to_the_next_conduction_band_eV": 0.12, "hole_mass_mₑ": 0.71, "hole_masses_by_direction_mₑ": {"along b": 0.41, "along a": 0.66, "along c": 3.8}, "hole_density_of_states_mass_mₑ": 1.5, "effective_density_of_valence_states_at_300_K_per_cm3": 4.4e+19, "valence_top_at": "near k = (0, 0.47, 0.15)", "distance_to_the_next_valence_band_eV": 0.15}, "ground_state": {"method": "r²SCAN+rVV10", "program": "dft", "energy_above_hull_meV_per_atom": 20, "magnetic_order": "none"}, "run_times": {"this_property": ["r²SCAN+rVV10 single point with band energies, 6 runs (10 atoms, 25 k-points): from 11 s (bands at 32 k-points) to 31 s (bands at 187 k-points) on 16 vCPUs, summing to 1.7 min.", "r²SCAN+rVV10 single point with band energies (10 atoms, 25 k-points, bands at 1 k-point): 15 s on 4 vCPUs (Intel Xeon).", "BoltzTraP2, band interpolation and Boltzmann transport (10 atoms, 6 bands, 588 irreducible k-points): 10 s on 4 vCPUs (AMD EPYC).", "Together these used 29 vCPU-minutes."]}}